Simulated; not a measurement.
{"formula": "TlNbB2O6", "space_group": "Pna2_1", "property": "band gap", "method": {"name": "HSE06, without phonons or spin–orbit coupling, but for the values that name the coupling", "program": "dft"}, "notes": ["The change that spin–orbit coupling makes to the gap is from HSE06 made self-consistent with it.", "HSE06's band edges weren't searched for again with the coupling, so its gap with that may really be narrower.", "Coordinates of k are in the reciprocal axes of the conventional cell."], "caution": "The crystal's structure or ground state is in some doubt; see the notes after the results.", "values": {"band_gap_eV": 4.8, "gap_type": "indirect", "valence_top_at": "zone-boundary point k = (0, 0.5, 0.5)", "conduction_bottom_at": "Γ", "least_direct_gap_eV": 4.89, "least_direct_gap_at": "Γ", "band_gap_with_spin_orbit_eV": 4.69, "least_direct_gap_with_spin_orbit_eV": 4.77}, "structure": {"cell": {"a": 7.796, "b": 7.427, "c": 9.462}, "sites": [["Tl", "4a", -0.0071, 0.236, 0], ["Nb", "4a", 0.1622, 0.2613, 0.3869], ["B", "4a", 0.2128, 0.9212, 0.1742], ["B", "4a", 0.2361, 0.0925, 0.6769], ["O", "4a", 0.0633, 0.692, 0.8874], ["O", "4a", 0.1479, 0.0607, 0.2508], ["O", "4a", 0.1551, 0.0896, 0.5504], ["O", "4a", 0.2149, 0.7534, 0.2411], ["O", "4a", 0.2278, 0.4374, 0.2447], ["O", "4a", 0.2321, 0.4423, 0.5394]], "relaxed_in": "r²SCAN", "starting_structure": "a measured one from the Crystallography Open Database"}, "ground_state": {"method": "r²SCAN", "program": "dft", "energy_above_hull_meV_per_atom": 0, "band_gap_eV": 3.91, "band_gap_with_spin_orbit_eV": 3.8, "magnetic_order": "none"}, "notes_on_the_results": {"notes": ["The remaining notes are on the crystal's structure and ground state.", "The ground state's band edges weren't searched for again with spin–orbit coupling, so its gap with that may be too wide."], "on_the_method": {"known_error": "In our tests on 35 oxides of early transition metals to which it gave over 4 eV, HSE06's gap was always wider than the measured one, mostly an edge of absorption, by 1.0 eV on average."}}, "run_times": {"this_property": ["HSE06 single point with band energies, 2 runs (40 atoms): 49 s (8 k-points, bands at 1 k-point) and 86 s (12 k-points, bands at 7 k-points) on 16 vCPUs (Intel Xeon).", "HSE06+SOC single point with band energies (40 atoms, 8 k-points, bands at 1 k-point): 2.3 min on 32 vCPUs (AMD EPYC).", "Together these used 1.8 vCPU-hours."]}}